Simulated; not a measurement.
{"formula": "LaPdP", "space_group": "P6_3/mmc", "property": "Seebeck coefficient against doping and temperature", "of": {"carriers": "holes"}, "method": {"name": "Boltzmann equation at a constant relaxation time, on HSE06's bands with spin–orbit coupling, as our own script fitted them to its levels and r²SCAN's", "program": "The DFT code and BoltzTraP2 26.3.1", "known_error": "In our tests on five undoped semimetals at 300 K, it had the wrong sign in two, and missed the measured coefficients by 8 to 79 μV/K, while it gave another, Fe₂VAl, a false gap of about 1 eV. In later tests with the DFT code on ScAs and WSi₂, whose bands overlap by over 1 eV, it had the right signs, and missed their small coefficients by up to 7 μV/K. Our only test on a doped crystal whose bands overlap by over 0.1 eV in r²SCAN was Cu₃SbSe₄, which is really a semiconductor, and there it missed measured coefficients by up to 370 μV/K. Our checks add no k-points between the lines that a note describes, so a value can occasionally be off by several times what they show, above all where many bands cross near an edge, as in a supercell."}, "notes": ["Each mass is that of one parabolic band with as many holes and the same conductivity or Seebeck coefficient. Those are of the holes alone, and count the undoped crystal's own among them.", "The values without an axis are for grains of all orientations side by side.", "While one sign of carrier conducts, the coefficient depends on how the relaxation time changes with energy, and not on its length. The second set of values has scattering in proportion to the density of states, which in doped crystals missed measurements by more, nearly always falling short, and sometimes had the wrong sign. Among undoped semimetals it had the measured sign in CoSi, NbP, NbAs, TaAs and ScAs, but on r²SCAN's bands not in Fe₂VAl.", "Doping only moves the Fermi level in the static crystal's bands, which is crude at 10²¹ per cm³. Phonon drag and polarons are left out, and whether the crystal can be so doped or so heated isn't calculated."], "caution": "Some of these results are doubtful; see the notes after them.", "values": {"net_doping_per_cm3": [1e+18, 1e+19, 1e+20, 1e+21], "seebeck_coefficient_microvolt_per_K": {"300 K": [-7, -7, -6, 13], "600 K": [-9, -8, -5, 25], "900 K": [-6, -5, -1, 32]}, "seebeck_coefficient_with_scattering_by_density_of_states_microvolt_per_K": {"300 K": [28, 29, 30, 2], "600 K": [63, 63, 63, 8], "900 K": [76, 76, 73, 15]}, "seebeck_coefficient_by_axis_microvolt_per_K": {"a": {"300 K": [-7, -7, -6, 15], "600 K": [-7, -7, -4, 27], "900 K": [-1, 0, 3, 35]}, "c": {"300 K": [-4, -4, -3, -3], "600 K": [-18, -17, -12, 5], "900 K": [-46, -45, -37, 8]}}, "conductivity_over_relaxation_time_1e18_per_ohm_m_s": {"300 K": [57, 57, 56, 82], "600 K": [58, 58, 58, 81], "900 K": [62, 62, 62, 81]}, "conductivity_over_relaxation_time_by_axis_1e18_per_ohm_m_s": {"a": {"300 K": [76, 76, 75, 110], "600 K": [78, 78, 77, 110], "900 K": [82, 82, 82, 110]}, "c": {"300 K": [18, 18, 18, 23], "600 K": [19, 19, 19, 23], "900 K": [21, 21, 21, 22]}}, "undoped_seebeck_coefficient_microvolt_per_K": {"300 K": -7, "600 K": -9, "900 K": -6}, "undoped_seebeck_coefficient_with_scattering_by_density_of_states_microvolt_per_K": {"300 K": 28, "600 K": 63, "900 K": 76}, "undoped_seebeck_coefficient_by_axis_microvolt_per_K": {"a": {"300 K": -7, "600 K": -8, "900 K": -1}, "c": {"300 K": -4, "600 K": -18, "900 K": -46}}, "undoped_conductivity_over_relaxation_time_1e18_per_ohm_m_s": {"300 K": 57, "600 K": 58, "900 K": 62}, "undoped_conductivity_over_relaxation_time_by_axis_1e18_per_ohm_m_s": {"a": {"300 K": 76, "600 K": 78, "900 K": 82}, "c": {"300 K": 18, "600 K": 19, "900 K": 21}}, "undoped_carriers_of_each_sign_per_cm3": {"300 K": 3.5e+20, "600 K": 3.9e+20, "900 K": 4.5e+20}, "fermi_level_below_the_valence_band_top_eV": {"300 K": [0.48, 0.49, 0.5, 0.81], "600 K": [0.5, 0.5, 0.52, 0.8], "900 K": [0.53, 0.53, 0.55, 0.8]}, "conductivity_mass_in_electron_masses": {"300 K": [0.25, 0.25, 0.26, 0.35], "600 K": [0.27, 0.27, 0.27, 0.35], "900 K": [0.28, 0.28, 0.29, 0.36]}, "seebeck_mass_in_electron_masses": {"300 K": [0.35, 0.35, 0.35, 0.44], "600 K": [0.36, 0.36, 0.37, 0.44], "900 K": [0.38, 0.38, 0.38, 0.43]}, "highest_power_factor_over_relaxation_time_1e10_W_per_m_K2_s": {"300 K": 1.7, "600 K": 5.1, "900 K": 8.5}, "doping_at_that_power_factor_per_cm3": {"300 K": 8e+20, "600 K": 1e+21, "900 K": 1e+21}, "seebeck_coefficient_at_that_power_factor_microvolt_per_K": {"300 K": 16, "600 K": 25, "900 K": 32}, "overlap_of_these_bands_eV": 0.63}, "structure": {"cell": {"a": 4.277, "c": 8.005}, "sites": [["La", "2a", 0, 0, 0], ["Pd", "2c", "1/3", "2/3", 0.25], ["P", "2d", "1/3", "2/3", 0.75]], "relaxed_in": "r²SCAN", "starting_structure": "a calculated one from the Materials Project"}, "ground_state": {"method": "r²SCAN", "program": "dft", "energy_above_hull_meV_per_atom": 0, "magnetic_order": "none"}, "notes_on_the_results": {"notes": ["The bands are r²SCAN's, corrected by a fit to HSE06's own levels at 40 k-points. Near the edges the fit misses a point that is left out of it by about 5 meV, on average.", "The bands have an overlap of 0.63 eV, against an overlap of 0.61 eV in r²SCAN with spin–orbit coupling. A narrow gap or an overlap can change much with the method, and these results with it. HSE06 places f bands only roughly, so these results would be unreliable if the narrow f bands of La lay near a band edge, which this calculation doesn't tell.", "Within 0.3 eV of their top, the valence bands have maxima at Γ (one valley) and at Γ (one valley, 0.03 eV lower).", "The sums count the calculated bands' states within 1.2 eV of the band edges, with BoltzTraP2's limit on the Fermi function's argument (fd._FD_XMAX) set to 60. For the second set, our script finds the mean squared velocity at each energy in bins of 0.005 meV, on up to eight randomly shifted k-meshes.", "BoltzTraP2 interpolated the bands from 3,706 k-points that symmetry leaves distinct, and misses further points near the edges by about 1 meV. The crystal's lattice planes lie up to 8.0 Å apart, so each k-point near a band edge was put on a line of 20 across the zone, at right angles to those planes. As a check, the sums were repeated with lines of half as many, and with a Fourier series that is smoother from one line to the next, and on a coarser mesh of the interpolated bands, each time with other random shifts. That changes the given tables of Seebeck coefficients and conductivities by 2% or less, with a coefficient's size taken as at least 86 μV/K and at most 500.", "If the real crystal has a gap, even HSE06 may leave it too narrow or closed, since the structure was relaxed without one, which can move the bonds that set it.", "The undoped crystal's own electrons and holes change the coefficient by 10 μV/K or more up to 10²⁰ per cm³ at 300 K, up to 10²⁰ at 600 K and up to 10²⁰ at 900 K, and the second set's often at heavier doping and lower temperature too. Those values, of which some even have their sign reversed, hang on the overlap, and on giving electrons and holes the same relaxation time.", "The undoped values hang on the overlap, and the coefficient above all on the assumption that electrons and holes have the same relaxation time. At 300, 600 and 900 K the two sets disagree even in its sign, so the bands alone don't settle it.", "The highest power factor is sought among the dopings of 10¹⁷ to 10²¹ per cm³ that give the coefficient the carriers' own sign, and leave the Fermi level within 0.5 eV of the overlap. At 900 K it is still rising at one of those limits. At 300, 600 and 900 K its coefficient is under 100 μV/K in size, so the carriers' own conduction of heat would leave a poor thermoelectric."]}, "run_times": {"this_property": ["r²SCAN+SOC single point with band energies, 28 runs (6 atoms, 500 k-points): from 10 s (bands at 7 k-points) to 57 s (bands at 168 k-points) on 16 vCPUs, summing to 14 min.", "Gaussian-process model of a hybrid's correction to the bands, 3 runs: 2 to 3 s each on 4 vCPUs, summing to 7 s.", "HSE06+SOC single point with band energies, 2 runs (6 atoms, 75 k-points, light settings): 3.9 min (bands at 12 k-points) and 7.1 min (bands at 18 k-points) on 16 vCPUs (AMD EPYC).", "BoltzTraP2, band interpolation and Boltzmann transport, 3 runs (6 atoms, 8 bands): from 3.0 min (3,151 irreducible k-points) to 4.9 min (3,706 irreducible k-points) on 16 vCPUs, summing to 12 min.", "BoltzTraP2, band interpolation and Boltzmann transport (6 atoms, 8 bands, 3,706 irreducible k-points): 2.6 min on 4 vCPUs (AMD EPYC).", "BoltzTraP2, band interpolation and search for valleys (6 atoms, 8 bands, 698 irreducible k-points): 56 s on 4 vCPUs (AMD EPYC).", "Together these used 10 vCPU-hours."]}}